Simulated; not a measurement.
{"formula": "BaY2F8", "space_group": "P4/mmm", "property": "spin–orbit splittings at the band edges", "method": {"name": "r²SCAN with spin–orbit coupling", "program": "dft", "known_error": "In our tests on 11 semiconductors with no atom heavier than tellurium, r²SCAN's split-off energies were typically 5% under the measured ones (in Carrier and Wei, arXiv:cond-mat/0403409), while its gaps are usually too narrow, and its spin splittings have had only one test against measurement (Sakano et al., arXiv:1205.3005)."}, "notes": ["The bands, and so the gap, were made self-consistent with spin–orbit coupling, with no atom moved.", "The crystal has an inversion, which with time reversal keeps every level twofold, so no band's spins are split.", "The remaining notes are on the crystal's structure and ground state.", "The gap of a halide in r²SCAN is typically 25 to 35% too narrow, by our tests."], "values": {"r²SCAN_gap_without_the_coupling_eV": 7.05, "r²SCAN_gap_with_the_coupling_eV": 7.05, "valence_top_at": "Γ", "conduction_bottom_at": "Γ", "valence_spin_splitting_meV": 0, "valence_spin_splitting_coefficient_α_eV_Å": 0, "conduction_spin_splitting_meV": 0, "conduction_spin_splitting_coefficient_α_eV_Å": 0}, "structure": {"cell": {"a": 5.391, "c": 6.305}, "sites": [["Ba", "1a", 0, 0, 0], ["Y", "2e", 0, 0.5, 0.5], ["F", "8r", 0.2465, 0.2465, 0.2996]], "relaxed_in": "r²SCAN", "starting_structure": "a calculated one from the Alexandria database"}, "ground_state": {"method": "r²SCAN", "program": "dft", "energy_above_hull_meV_per_atom": 104, "magnetic_order": "none"}, "notes_on_the_results": {"notes": ["Without the coupling, neither edge is a threefold level that lies clear of the other bands, so no split-off energy is given.", "The remaining notes are on the crystal's structure and ground state.", "The crystal lies 104 meV per atom above another structure of this formula, one from the Materials Project in space group C2/m."]}, "run_times": {"this_property": ["r²SCAN+SOC single point with band energies (11 atoms, 54 k-points, with a search for the band edges over many further k-points): 8 s on 16 vCPUs (AMD EPYC)."]}}